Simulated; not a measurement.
{"formula": "Zr5Fe4Rh", "space_group": "P4/mmm", "property": "electric field gradients and quadrupole couplings", "method": {"name": "r²SCAN", "program": "dft", "known_error": "In our tests on 74 crystals, none a known magnet or with a U, 83 quadrupole couplings lay typically 10% from the measured ones, but small ones can be far off, and in four salts with nearly degenerate d orbitals Fe's Mössbauer splittings were mostly 1.6 to 3 times too large."}, "notes": ["The gradients are for atoms at rest. Vzz is the tensor's principal value of largest size. A coupling is the size of eQVzz/h, for the isotope's tabulated quadrupole moment Q (Stone, IAEA, INDC(NDS)-0833, 2021). A site's number counts its element's sites in the structure's order.", "The gradients are those of the magnetic state, whose order, uneven filling of the orbitals or slight distortion can give a site a gradient or an asymmetry that the structure's symmetry forbids. Where it makes a site's atoms differ, the largest is given. An NQR line leaves out the hyperfine field of that order, which would split it.", "The remaining notes are on the crystal's structure and ground state.", "r²SCAN puts the magnetic metals Cr, Fe and Co too low in energy beside many of their compounds, so one that has been made can seem unstable, most of all where that element is among its competing phases.", "r²SCAN can give a metal moments that are too large, or that the real one lacks, and can choose the wrong order."], "caution": "Some of these results are doubtful; see the notes after them.", "values": {"sites": {"Zr1": {"Vzz_1e21_V_per_m2": -0.59, "asymmetry": 0.0, "Vzz_axis": "along c", "isotope": "91Zr", "quadrupole_coupling_size_MHz": 2.5, "highest_NQR_line_MHz": 0.749}, "Zr2": {"Vzz_1e21_V_per_m2": -0.95, "asymmetry": 0.0, "Vzz_axis": "along c", "isotope": "91Zr", "quadrupole_coupling_size_MHz": 4.05, "highest_NQR_line_MHz": 1.21}, "Zr3": {"Vzz_1e21_V_per_m2": 0.27, "asymmetry": 0.0, "Vzz_axis": "along c", "isotope": "91Zr", "quadrupole_coupling_size_MHz": 1.13, "highest_NQR_line_MHz": 0.339}, "Fe1": {"Vzz_1e21_V_per_m2": 0.19, "asymmetry": 0.0}, "Fe2": {"Vzz_1e21_V_per_m2": 0.81, "asymmetry": 0.0}, "Rh": {"Vzz_1e21_V_per_m2": -4.11, "asymmetry": 0.0}}}, "structure": {"cell": {"a": 3.225, "c": 16.204}, "sites": [["Zr", "1a", 0, 0, 0], ["Zr", "2g", 0, 0, 0.2002], ["Zr", "2g", 0, 0, 0.3953], ["Fe", "2h", 0.5, 0.5, 0.0999], ["Fe", "2h", 0.5, 0.5, 0.3018], ["Rh", "1d", 0.5, 0.5, 0.5]], "relaxed_in": "r²SCAN", "starting_structure": "a calculated one from the Alexandria database"}, "ground_state": {"method": "r²SCAN", "program": "dft", "energy_above_hull_meV_per_atom": 92, "magnetic_order": "ferrimagnetic", "kind_of_order_is_decided_in_this_method": false}, "notes_on_the_results": {"notes": ["At Zr1, a coarser mesh of k-points changes the gradient by 6%.", "At Zr2, a coarser mesh of k-points changes the gradient by 5%.", "At Zr3, a coarser mesh of k-points changes the gradient by 16%.", "At Fe1, Fe2 and Rh, a coarser mesh of k-points may change the gradient by up to a quarter, or by 0.04 × 10²¹ V/m² where it is small.", "The remaining notes are on the crystal's structure and ground state.", "The magnetic order is undecided, since the lowest states are too close to rank with confidence."]}, "run_times": {"this_property": ["r²SCAN single point with electric field gradients, 2 runs (10 atoms, spin-polarised): 53 s (1,176 k-points) and 1.7 min (2,352 k-points) on 16 vCPUs (AMD EPYC)."]}}